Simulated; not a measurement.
{"formula": "K2Hg2Bi", "space_group": "Immm", "property": "Bader charges", "method": {"name": "r²SCAN+rVV10, with Bader's analysis of the density", "program": "our DFT code", "known_error": "In our tests on over 100 crystals, our DFT code's and VASP's mean charges of an element differed by 0.01 e in the median, and by about 0.3 e at most, in perchlorates, where our DFT code's match a calculation with all the electrons."}, "notes": ["A Bader charge is not an oxidation state: in a salt it's usually smaller, and in an alloy it also counts how the atoms share the space.", "Our own script averages the atoms' charges, and gives any maximum of the density on a bond between two like atoms of a non-metal or metalloid to those atoms.", "Electrons between the atoms, as in an electride, count as an atom's unless the density has a maximum there.", "The values leave out spin–orbit coupling."], "structure": {"cell": {"a": 5.103, "b": 6.783, "c": 9.646}, "sites": [["K", "4i", 0, 0, 0.2999], ["Hg", "4g", 0, 0.2757, 0], ["Bi", "2b", 0, 0.5, 0.5]], "relaxed_in": "r²SCAN+rVV10", "starting_structure": "a calculated one from the Alexandria database"}, "values": {"mean_charges_e": {"K": 0.76, "Hg": -0.41, "Bi": -0.69}, "mean_basin_volumes_Å3": {"K": 22.3, "Hg": 36.6, "Bi": 49.2}}, "ground_state": {"method": "r²SCAN+rVV10", "program": "our DFT code", "energy_above_hull_meV_per_atom": 13, "magnetic_order": "none"}, "notes_on_the_results": {"notes": ["The remaining notes are on the crystal's structure and ground state.", "Spin–orbit coupling takes the ground state's density of states at the Fermi level from 0.27 to 0.38 per eV per atom."]}, "run_times": {"this_property": ["Our DFT code, r²SCAN+rVV10 single point with Bader charges (5 atoms, 576 k-points): 34 s on 4 vCPUs (Intel Xeon)."]}}